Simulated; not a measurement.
{"property": "core-level binding energies and their shifts (XPS)", "surface": "TiN(111), with a full layer of O in the places of the next N", "species": "The face's own top atoms, with nothing added.", "structure_from": "r²SCAN+rVV10 in our DFT code relaxed it.", "series": ["Core levels of TiN(111), changing how the surface is ended"], "slab": "The slab was cut from the bulk crystal, with 7 atomic layers, of which 4 are Ti. The lowest 3 are held at the bulk's places. A held layer of O covers its back. Here its cell has 48 Ti, 36 N and 24 O in all, on 0.93 nm². The full, ordered layer is an idealised ending.", "definition": "A binding energy is the energy that takes one electron out of that atom's core shell, with the other electrons relaxed and the nuclei held, as in the main line of an X-ray photoelectron spectrum (XPS). It counts from the Fermi level. For a shift from a gas, the clean face's work function is added. A shift is this line less the other, so that a positive one is a higher binding energy. Its initial-state part is the change in the depth of the shell's Kohn–Sham level without a hole, and its final-state part is the rest, which is negative where the hole is better screened. Satellites, multiplets and vibrations are left out.", "method": "Plane-wave PAW DFT in VASP 6.6.1, in r²SCAN, RPBE and PBEsol, all on that one structure, with a cutoff of 450 eV, real-space projectors, Gaussian smearing of 0.15 eV, a shifted 3×3 mesh, and the Coulomb kernel cut off across the vacuum. The PAW files are Ti_sv, N_GW and O. Each energy is the difference of two self-consistent total energies, with and without the hole (ΔSCF). The hole is spherical and has no spin, and the rest of the core is frozen. The runs have no spin. The electron goes to the Fermi level. Our own classical correction, for a charge and its mirror image with the calculated dipole, takes out the repulsion of the hole's periodic images. Charges are Bader's, from critic2, and count the hole's own. They're only a rough guide to a shift, since a hole makes its atom's basin swell, and the border between two atoms of one element moves easily. A bond here is a distance within about 0.4 Å of the sum of two covalent radii.", "scale": "The calculation gives only differences, so each functional is made to match one measured line of each element, which no shift depends on: O 1s at 539.9 eV in H2O gas (as given by Ozaki et al., 2016); Ti 2p3/2 at 453.8 eV from the Fermi level in titanium (as given by the X-Ray Data Booklet); N 1s at 405.52 eV in NH3 gas (as given by Jana and Herbert, 2023).", "known_errors": "Our lab check was on faces of metals, clean and with atoms or small molecules. r²SCAN missed 19 measured shifts of the substrate's own top atoms by 0.07 eV on average, or 20% of their mean size (RPBE by 0.06 eV and PBEsol by 0.06 eV), and by 0.1 at most, and had the right sign in 15 of the 15 of 0.2 eV or more. It missed 34 binding energies by 0.20 eV on average, or 0.05% (RPBE by 0.26 eV and PBEsol by 0.27 eV), and by 0.7 at most. In a change of those from one species or surface to another it missed by 0.29 eV, or 23% of the changes' mean size. That met our own marks. It had no case like this one, with such a species on this sort of substrate, so these values' errors may be larger. The scale of Ti is set in a metallic crystal, and carries over to other materials less well. On such scales r²SCAN's binding energies of gases were off from measurements by -0.1 to +0.1 eV for Sn, -1.2 to -0.3 eV for Ti, -1.1 to -0.3 eV for Cr, +0.3 to +0.4 eV for Fe and +0.2 to +0.9 eV for Co (at most 0.3%), and no other element was tested. A distance between such a line and another element's has that error too, and shifts between like compounds should be surer. On the molecules by which we chose the PAW files, r²SCAN's shifts differed on average from those of all-electron PySCF, whose whole core relaxes, by 0.03 eV for O (2%; 8 molecules; 0.05 eV in the final-state part alone), 0.09 eV for Ti (3%; 3 molecules; 0.10 eV in the final-state part alone) and 0.04 eV for N (1%; 8 molecules; 0.02 eV in the final-state part alone). In tests on Al, Cu or Ru, a line moved by 0.02 eV on average and 0.07 at most with the holes twice as far apart, at the same coverage (6 holes, in PBEsol); by 0.01 eV on average and 0.02 at most with a finer k-mesh (6 holes, in PBEsol); by 0.04 eV on average and 0.14 at most with a cutoff of 600 eV and exact projectors (6 holes, in r²SCAN). At the top of a tall species the holes' distance moved one by 0.11 eV. No thicker slab of a metal was tested. A line also depends on its structure: bonds 0.02 Å shorter moved one molecule's Hf 4f by 0.22 eV.", "substrate": {"about": "Its own lines are of a hole in a supercell of 128 atoms of the bulk crystal, at the slab's calculated lattice. The scales' crystals have lattices of their own, so even a pure metal's line can differ a little from the one that sets its scale.", "binding_energy_eV": {"Ti 2p3/2": {"r²SCAN": 454.73, "RPBE": 454.75, "PBEsol": 454.76}, "N 1s": {"r²SCAN": 397.22, "RPBE": 397.22, "PBEsol": 397.43}}, "clean_face's_work_function_eV": {"r²SCAN": 5.6, "RPBE": 5.39, "PBEsol": 5.65}}, "lines": [{"line": "O 1s", "atom": "O1", "which_is": "O bonded to 3 Ti", "atoms_like_it_with_itself": 12, "bond_lengths_ang": {"Ti": [1.96, 1.96, 1.96]}, "height_over_the_clean_face's_outermost_heavy_atom_ang": 0.0, "binding_energy_eV": {"r²SCAN": 529.99, "RPBE": 529.89, "PBEsol": 530.07}, "in_r²SCAN": {"bader_charge_without_and_with_the_hole_e": [-1.17, -0.78], "correction_for_the_hole's_images_already_included_eV": 0.0}}, {"line": "Ti 2p3/2", "atom": "Ti2", "which_is": "Ti bonded to 3 O and 3 N", "atoms_like_it_with_itself": 12, "bond_lengths_ang": {"O": [1.96, 1.96, 1.96], "N": [2.12, 2.13, 2.13]}, "height_over_the_clean_face's_outermost_heavy_atom_ang": -0.9, "binding_energy_eV": {"r²SCAN": 455.39, "RPBE": 455.34, "PBEsol": 455.33}, "shifts": [{"from": "the substrate's own line", "eV": {"r²SCAN": 0.66, "RPBE": 0.59, "PBEsol": 0.57}, "initial-state_part_in_r²SCAN_eV": 0.79, "final-state_part_in_r²SCAN_eV": -0.13}], "in_r²SCAN": {"bader_charge_without_and_with_the_hole_e": [2.06, 1.68], "correction_for_the_hole's_images_already_included_eV": 0.0}}, {"line": "N 1s", "atom": "N3", "which_is": "N bonded to 6 Ti", "atoms_like_it_with_itself": 12, "bond_lengths_ang": {"Ti": [2.12, 2.12, 2.12, 2.13, 2.13, 2.13]}, "height_over_the_clean_face's_outermost_heavy_atom_ang": -2.2, "binding_energy_eV": {"r²SCAN": 397.15, "RPBE": 397.14, "PBEsol": 397.35}, "shifts": [{"from": "the substrate's own line", "eV": {"r²SCAN": -0.07, "RPBE": -0.08, "PBEsol": -0.08}, "initial-state_part_in_r²SCAN_eV": -0.09, "final-state_part_in_r²SCAN_eV": 0.02}], "in_r²SCAN": {"bader_charge_without_and_with_the_hole_e": [-1.77, -1.49], "correction_for_the_hole's_images_already_included_eV": 0.0}}, {"line": "Ti 2p3/2", "atom": "Ti4", "which_is": "Ti bonded to 6 N", "atoms_like_it_with_itself": 12, "bond_lengths_ang": {"N": [2.1, 2.11, 2.11, 2.12, 2.12, 2.13]}, "height_over_the_clean_face's_outermost_heavy_atom_ang": -3.4, "binding_energy_eV": {"r²SCAN": 454.65, "RPBE": 454.68, "PBEsol": 454.68}, "shifts": [{"from": "the substrate's own line", "eV": {"r²SCAN": -0.08, "RPBE": -0.07, "PBEsol": -0.07}, "initial-state_part_in_r²SCAN_eV": -0.04, "final-state_part_in_r²SCAN_eV": -0.04}], "in_r²SCAN": {"bader_charge_without_and_with_the_hole_e": [1.79, 1.42], "correction_for_the_hole's_images_already_included_eV": 0.0}}], "agreement_of_the_functionals": {"shifts_whose_sign_they_agree_on": 1, "shifts_whose_sign_they_disagree_on": 0, "other_shifts_within_0.1_eV_of_zero_in_one_or_more": 2, "their_mean_span": "0.04 eV, or 14% of the shifts' mean size"}, "structure": {"about": "In Å, with z along the outward normal. The atoms with lines are numbered, and the slab's nearest atoms follow.", "cell_ang": [[10.347, 0.0, 0.0], [-5.174, 8.961, 0.0], [0.0, 0.0, 20.0]], "atoms": ["O1 0.00 0.00 0.00", "Ti2 0.86 -4.48 -0.93", "N3 -0.86 1.49 -2.17", "Ti4 -2.59 4.48 -3.41", "Ti -1.73 0.00 -0.93", "Ti 0.86 -1.49 -0.92", "Ti 0.86 1.49 -0.92", "O 0.00 -5.97 0.00", "O 0.00 -2.99 0.00", "O 2.59 -4.48 0.00", "N -1.72 5.98 -4.62", "N -4.31 4.48 -4.62", "N -1.72 2.99 -4.62", "Ti -2.59 1.50 -3.41", "Ti 0.00 0.00 -3.41", "N 1.72 -5.97 -2.17", "N -3.45 5.98 -2.17", "N -0.86 4.48 -2.17", "Ti 0.00 2.99 -3.41", "N -0.86 -4.48 -2.17", "Ti 3.45 -5.97 -0.93", "N -0.86 -1.49 -2.17", "N 1.72 0.00 -2.17", "O -2.59 1.49 0.00", "O 0.00 2.99 0.00", "Ti -3.45 2.99 -5.84", "Ti -3.45 5.98 -5.84", "Ti -0.86 4.48 -5.84"]}, "run_times": ["the ground state of a slab in VASP, in PBEsol and then RPBE and then r²SCAN (108 atoms): 1,643 s on 16 vCPUs (AMD EPYC).", "a core hole of a slab in VASP, in PBEsol and then RPBE and then r²SCAN, 4 runs (108 atoms): 1,828 to 9,893 s each on 16 vCPUs (AMD EPYC, Intel Xeon).", "a ground state or a core hole in VASP, with no result as it ran out of memory: 20 s on 16 vCPUs (Intel Xeon).", "the ground state of a crystal in VASP, in PBEsol and then RPBE and then r²SCAN (128 atoms): 4,989 s on 32 vCPUs (Intel Xeon).", "a core hole of a crystal in VASP, in PBEsol and then RPBE and then r²SCAN, 2 runs (128 atoms): 7,140 to 7,845 s each on 16 vCPUs (AMD EPYC, Intel Xeon)."]}